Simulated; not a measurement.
{"formula": "HfS2", "space_group": "Fd-3m", "property": "infrared spectrum", "method": {"name": "r²SCAN, from the harmonic vibrations at Γ and the Born charges", "program": "dft", "known_error": "In our tests of r²SCAN on 200 measured infrared and Raman lines of 41 crystals, half of the frequencies were within 1.6% and nine in ten within 7%, soft ones worst, but no intensity was compared with a measurement."}, "notes": ["By symmetry, the optical modes are A1g + Eg + 2T2g, seen in Raman spectra alone; 3T1u, seen in infrared spectra alone; and 2A2u + 2Eu + T1g + 2T2u, seen in neither.", "Only a few kinds of bond are examined in naming a mode's motion, so it may also stretch others.", "The lines are at their harmonic, transverse frequencies. Stability away from Γ wasn't calculated. Intensities are areas, averaged over directions and for a mole of the formula as it's written. A relative one has the largest as 100, and is null where symmetry forbids the line. Only the main shares of the kinetic energy are given.", "The values leave out spin–orbit coupling."], "caution": "Some of these results are doubtful; see the notes after them.", "structure": {"origin_choice": 2, "cell": {"a": 10.359}, "sites": [["Hf", "16c", 0, 0, 0], ["S", "32e", 0.246, 0.246, 0.246]], "relaxed_in": "r²SCAN", "starting_structure": "a calculated one from the Alexandria database"}, "values": {"infrared_active_lines": 3, "strongest_line_cm-1": 177, "its_intensity_km_per_mol": 1008, "total_intensity_km_per_mol": 1920, "highest_polar_longitudinal_frequency_cm-1": 318, "lines": [{"frequency_cm-1": 52, "symmetry": "T2u", "relative_intensity": null, "raman_active": false, "kinetic_energy": "Hf 92%"}, {"frequency_cm-1": 85, "symmetry": "Eu", "relative_intensity": null, "raman_active": false, "kinetic_energy": "Hf 98%"}, {"frequency_cm-1": 104, "symmetry": "T1u", "relative_intensity": 84, "raman_active": false, "kinetic_energy": "Hf 80%, S 20%"}, {"frequency_cm-1": 177, "symmetry": "T1u", "relative_intensity": 100, "raman_active": false, "kinetic_energy": "S 77%, Hf 23%"}, {"frequency_cm-1": 184, "symmetry": "A2u", "relative_intensity": null, "raman_active": false, "kinetic_energy": "Hf 90%"}, {"frequency_cm-1": 200, "symmetry": "T2u", "relative_intensity": null, "raman_active": false, "kinetic_energy": "S 92%", "motion": "stretches Hf–S"}, {"frequency_cm-1": 241, "symmetry": "T1g", "relative_intensity": null, "raman_active": false, "kinetic_energy": "S 100%", "motion": "stretches Hf–S"}, {"frequency_cm-1": 262, "symmetry": "Eg", "relative_intensity": null, "raman_active": true, "kinetic_energy": "S 100%", "motion": "stretches Hf–S"}, {"frequency_cm-1": 279, "symmetry": "T2g", "relative_intensity": null, "raman_active": true, "kinetic_energy": "S 100%"}, {"frequency_cm-1": 279, "symmetry": "Eu", "relative_intensity": null, "raman_active": false, "kinetic_energy": "S 98%", "motion": "stretches Hf–S"}, {"frequency_cm-1": 302, "symmetry": "T1u", "relative_intensity": 7, "raman_active": false, "kinetic_energy": "S 77%, Hf 23%", "motion": "stretches Hf–S"}, {"frequency_cm-1": 318, "symmetry": "A2u", "relative_intensity": null, "raman_active": false, "kinetic_energy": "S 90%", "motion": "stretches Hf–S"}, {"frequency_cm-1": 335, "symmetry": "T2g", "relative_intensity": null, "raman_active": true, "kinetic_energy": "S 100%"}, {"frequency_cm-1": 335, "symmetry": "A1g", "relative_intensity": null, "raman_active": true, "kinetic_energy": "S 100%"}]}, "ground_state": {"method": "r²SCAN", "program": "dft", "energy_above_hull_meV_per_atom": 9, "magnetic_order": "none"}, "notes_on_the_results": {"notes": ["The second strongest line, at 104 cm⁻¹, is 84% as strong as the strongest, so a small error could make them change places.", "The Born charges, as means over directions and each element's atoms, are 5.09 for Hf and −2.55 for S. A line's dipole needn't follow from the mean Born charges, since their principal values run from 3.19 to 8.91 for Hf and from −3.27 to −1.09 for S. A flat surface's strongest phonon polariton, at which the permittivity is −1, lies at 269 cm⁻¹.", "The remaining notes are on the crystal's structure and ground state.", "The crystal lies 9 meV per atom above another structure of this formula, one from the Materials Project in space group P-3m1.", "At its size, the gap in r²SCAN is typically 20 to 40% too narrow, by our tests, and can be under half the real one."]}, "run_times": {"this_property": ["r²SCAN DFPT Γ-point phonons, permittivity and Born charges with their ground state (12 atoms, 5×5×5 k-mesh, further k-points of its own for the field's response): 56 s on 16 vCPUs (AMD EPYC)."]}}